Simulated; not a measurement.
{"formula": "Cu4TiSe4", "space_group": "I-42m", "property": "infrared spectrum", "method": {"name": "r²SCAN, from the harmonic vibrations at Γ and the Born charges", "program": "dft", "known_error": "In our tests of r²SCAN on 200 measured infrared and Raman lines of 41 crystals, half of the frequencies were within 1.6% and nine in ten within 7%, soft ones worst, but no intensity was compared with a measurement."}, "notes": ["By symmetry, the optical modes are 3A1 + B1, seen in Raman spectra alone; 4B2 + 7E, seen in both Raman and infrared spectra; and 2A2, seen in neither.", "Only a few kinds of bond are examined in naming a mode's motion, so it may also stretch others.", "The lines are at their harmonic, transverse frequencies. Stability away from Γ wasn't calculated. Intensities are areas, averaged over directions and for a mole of the formula as it's written. A relative one has the largest as 100, and is null where symmetry forbids the line. Brackets give the direction of the field that is absorbed. Only the main shares of the kinetic energy are given.", "The remaining notes are on the crystal's structure and ground state.", "r²SCAN puts Cu's and Ag's filled d levels too high, so such a compound's gap is typically 0.6 to 1.1 eV too narrow, and can close."], "structure": {"cell": {"a": 5.627, "c": 11.209}, "sites": [["Cu", "4c", 0, 0.5, 0], ["Cu", "4e", 0, 0, 0.2472], ["Ti", "2a", 0, 0, 0], ["Se", "8i", 0.2506, 0.2506, 0.375]], "relaxed_in": "r²SCAN", "starting_structure": "a calculated one, made by putting other elements into a structure from the Materials Project or the Crystallography Open Database and relaxing it with the learned potential PET-OMat"}, "values": {"infrared_active_lines": 11, "strongest_line_cm-1": 331, "its_intensity_km_per_mol": 341, "total_intensity_km_per_mol": 642, "highest_polar_longitudinal_frequency_cm-1": 339, "lines": [{"frequency_cm-1": 68, "symmetry": "E (⊥ c)", "relative_intensity": 0, "raman_active": true, "kinetic_energy": "Cu 57%, Se 43%"}, {"frequency_cm-1": 78, "symmetry": "A2", "relative_intensity": null, "raman_active": false, "kinetic_energy": "Cu 66%, Se 34%"}, {"frequency_cm-1": 96, "symmetry": "E (⊥ c)", "relative_intensity": 2, "raman_active": true, "kinetic_energy": "Cu 87%"}, {"frequency_cm-1": 109, "symmetry": "A1", "relative_intensity": null, "raman_active": true, "kinetic_energy": "Cu 73%, Se 27%"}, {"frequency_cm-1": 135, "symmetry": "B2 (∥ c)", "relative_intensity": 1, "raman_active": true, "kinetic_energy": "Cu 89%"}, {"frequency_cm-1": 139, "symmetry": "E (⊥ c)", "relative_intensity": 0, "raman_active": true, "kinetic_energy": "Cu 95%"}, {"frequency_cm-1": 156, "symmetry": "E (⊥ c)", "relative_intensity": 13, "raman_active": true, "kinetic_energy": "Se 56%, Cu 22%, Ti 22%"}, {"frequency_cm-1": 164, "symmetry": "B2 (∥ c)", "relative_intensity": 5, "raman_active": true, "kinetic_energy": "Se 57%, Cu 26%, Ti 16%"}, {"frequency_cm-1": 164, "symmetry": "B1", "relative_intensity": null, "raman_active": true, "kinetic_energy": "Se 100%"}, {"frequency_cm-1": 180, "symmetry": "B2 (∥ c)", "relative_intensity": 6, "raman_active": true, "kinetic_energy": "Se 59%, Cu 41%", "motion": "stretches Cu–Se"}, {"frequency_cm-1": 183, "symmetry": "A1", "relative_intensity": null, "raman_active": true, "kinetic_energy": "Se 80%, Cu 20%", "motion": "stretches Cu–Se"}, {"frequency_cm-1": 183, "symmetry": "A2", "relative_intensity": null, "raman_active": false, "kinetic_energy": "Se 66%, Cu 34%", "motion": "stretches Cu–Se"}, {"frequency_cm-1": 184, "symmetry": "E (⊥ c)", "relative_intensity": 6, "raman_active": true, "kinetic_energy": "Se 52%, Cu 47%", "motion": "stretches Cu–Se"}, {"frequency_cm-1": 187, "symmetry": "E (⊥ c)", "relative_intensity": 4, "raman_active": true, "kinetic_energy": "Se 54%, Cu 46%", "motion": "stretches Cu–Se"}, {"frequency_cm-1": 244, "symmetry": "A1", "relative_intensity": null, "raman_active": true, "kinetic_energy": "Se 93%", "motion": "stretches Cu–Se"}, {"frequency_cm-1": 331, "symmetry": "E (⊥ c)", "relative_intensity": 100, "raman_active": true, "kinetic_energy": "Ti 67%, Se 29%", "motion": "stretches Ti–Se"}, {"frequency_cm-1": 331, "symmetry": "B2 (∥ c)", "relative_intensity": 51, "raman_active": true, "kinetic_energy": "Ti 68%, Se 29%", "motion": "stretches Ti–Se"}]}, "ground_state": {"method": "r²SCAN", "program": "dft", "energy_above_hull_meV_per_atom": 0, "magnetic_order": "none"}, "notes_on_the_results": {"notes": ["The Born charges, as means over directions and each element's atoms, are 0.63 for Cu, 2.02 for Ti and −1.13 for Se. A line's dipole needn't follow from the mean Born charges, since their principal values run from 0.24 to 1.03 for Cu and from −2.40 to −0.48 for Se."]}, "run_times": {"this_property": ["r²SCAN DFPT Γ-point phonons, permittivity and Born charges with their ground state (9 atoms, 75 k-points, further k-points of its own for the field's response): 25 s on 16 vCPUs (Intel Xeon)."]}}